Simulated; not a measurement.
{"formula": "Hf2TaAl", "space_group": "P4/mmm", "property": "plasma frequency and Fermi velocity", "method": {"name": "r²SCAN", "program": "The DFT code and BoltzTraP2 26.3.1", "known_error": "In our tests on 28 metals, its plasma frequencies missed the measured ones by 13% in the median and were mostly too high, most of all in the magnets Fe and FeSn, at 1.7 and 2.6 times the measured."}, "notes": ["BoltzTraP2 interpolated the bands from 612 irreducible k-points. The sums over the Fermi surface are at 300 K, without spin–orbit coupling. The plasma frequency is Drude's, unscreened. All electrons are taken to have one mean free path λ, which isn't calculated. Correlations that make electrons heavier are left out."], "structure": {"cell": {"a": 4.343, "c": 4.083}, "sites": [["Hf", "2e", 0, 0.5, 0.5], ["Ta", "1a", 0, 0, 0], ["Al", "1c", 0.5, 0.5, 0]], "relaxed_in": "r²SCAN", "starting_structure": "a calculated one from the Alexandria database"}, "values": {"plasma_frequency_eV": 3.93, "rms_fermi_velocity_1e5_m_per_s": 3.57, "resistivity_times_mean_free_path_1e-16_ohm_m2": 12.5, "lowest_plasma_frequency_eV": 3.55, "highest_plasma_frequency_eV": 4.59, "resistivity_times_mean_free_path_along_best_axis_1e-16_ohm_m2": 9.15, "resistivity_times_mean_free_path_along_worst_axis_1e-16_ohm_m2": 15.3}, "ground_state": {"method": "r²SCAN", "program": "dft", "energy_above_hull_meV_per_atom": 90, "magnetic_order": "none"}, "notes_on_the_results": {"notes": ["The plasma frequency is 3.55 eV in the ab plane and 4.59 along c, with a root mean square of 3.93. On their own k-mesh, these sums have 0.89 states per eV and atom at the Fermi level.", "The resistivity times λ is 15.3 × 10⁻¹⁶ Ω m² in the ab plane and 9.15 along c, with a harmonic mean of 12.5."]}, "run_times": {"this_property": ["r²SCAN single point with band energies, 5 runs (4 atoms, 588 k-points): from 12 s (bands at 105 k-points) to 23 s (bands at 612 k-points) on 4 vCPUs (Intel Xeon), summing to 87 s.", "BoltzTraP2, band interpolation and Boltzmann transport, 3 runs (4 atoms, 5 bands): from 4 s (105 irreducible k-points) to 5 s (612 irreducible k-points) on 4 vCPUs (Intel Xeon), summing to 13 s.", "Together these used 6.7 vCPU-minutes."]}}